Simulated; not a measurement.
{"formula": "Rb2CaThSe4", "space_group": "P2/m", "property": "refractive index and optical absorption", "method": {"name": "r²SCAN+rVV10 by independent particles, moved to HSE06's gap, without excitons, local fields, phonons or spin–orbit coupling", "program": "dft", "known_error": "In our tests on 54 crystals with direct gaps over 1.2 eV, it missed the refractive index measured below the gap by 3% on average, while Abbe numbers were about a quarter too high, and absorption near the edge was often only half the measured."}, "notes": ["The onsets share the error of HSE06's gap. In our tests on 150 semiconductors to which it gave 1 to 4 eV, HSE06 missed the measured gap by 0.3 eV on average, and was up to about 1 eV too narrow in ionic ones.", "The remaining notes are on the crystal's structure and ground state.", "The gap in r²SCAN+rVV10 is typically 20 to 30% too narrow, by our tests."], "caution": "Some of these results are doubtful; see the notes after them.", "values": {"refractive_index_at_long_wavelengths": 2.21, "electronic_permittivity": 4.87, "refractive_index_at_589_nm": 2.34, "refractive_index_at_589_nm_by_polarisation": {"at 34° from c": 2.25, "along b": 2.37, "at 17° from a": 2.38}, "birefringence_at_long_wavelengths": 0.105, "birefringence_at_589_nm": 0.137, "abbe_number": 12, "onset_of_direct_absorption_at_1_per_μm_eV": 3.35, "onset_above_band_gap_eV": 0.59, "onset_of_direct_absorption_at_10_per_μm_eV": 3.66, "direct_absorption_at_589_nm_per_μm": 0, "efficiency_of_an_ideal_solar_cell_0.5_μm_thick_by_direct_absorption_percent": 2.5}, "structure": {"cell": {"a": 7.443, "b": 4.361, "c": 8.273, "beta": 107.65}, "sites": [["Rb", "1a", 0, 0, 0], ["Rb", "1e", 0.5, 0.5, 0], ["Ca", "1f", 0, 0.5, 0.5], ["Th", "1g", 0.5, 0, 0.5], ["Se", "2m", 0.2425, 0, 0.6996], ["Se", "2n", 0.2722, 0.5, 0.2979]], "relaxed_in": "r²SCAN+rVV10", "starting_structure": "a calculated one from the Alexandria database"}, "ground_state": {"method": "r²SCAN+rVV10", "program": "dft", "energy_above_hull_meV_per_atom": 3, "magnetic_order": "none"}, "notes_on_the_results": {"notes": ["Every transition is moved up by 0.40 eV, which makes the least direct gap 2.77 eV, as in HSE06. That is also its band gap, to within 0.02 eV.", "The transition across r²SCAN+rVV10's least direct gap, at Γ, is forbidden or nearly so: its Kane energy 2|p|²/m is under 0.01 eV. The first transition at that point whose mean Kane energy is 1 eV or more lies 0.74 eV higher.", "Direct absorption that is under 1 per μm, but can still matter in a thick piece, begins at the least direct gap of 2.77 eV.", "Some polarisation reaches 1 per μm at 3.29 eV, and at 3.64 eV all of them do, a spread of 0.35 eV. The first polarisation lies at 37° from a and the last at 27° from c, 83° apart.", "Up to 10 eV, the mean ε₂, smoothed by 0.1 eV, has peaks of 6.9 at 4.7 eV and 6.6 at 7.2 eV.", "Sunlight (AM1.5G) offers 3.5 mA/cm² above the band gap of 2.76 eV, of which a film 500 nm thick on a mirror, with no reflection at its front, absorbs 1.1. With only the radiative loss of a perfect absorber with that gap, a film's efficiency would be 2.5%.", "Spin–orbit coupling, which is left out, narrows the least direct gap by 0.11 eV, and may move the onsets by as much. The Abbe number would be lower, with the edge so near to blue light."]}, "run_times": {"this_property": ["HSE06 single point with band energies (8 atoms, 48 k-points, bands at 5 k-points): 27 s on 16 vCPUs (Intel Xeon).", "r²SCAN+rVV10 single point with independent-particle optics (8 atoms, 72 k-points, 36-point k-mesh for the optics, 114 bands, k·p interpolation between the k-points): 83 s on 4 vCPUs (Intel Xeon).", "r²SCAN+rVV10 single point with independent-particle optics (8 atoms, 72 k-points, 1 k-point for the optics, 34 empty bands): 49 s on 4 vCPUs (Intel Xeon).", "Together these used 16 vCPU-minutes."]}}